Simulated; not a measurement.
{"formula": "Cs3NaTh2Se6", "space_group": "C2/m", "property": "orbital make-up of the electronic states", "method": {"name": "r²SCAN+rVV10, with Löwdin's projections of the states", "program": "our DFT code", "known_error": "In our tests on 61 crystals, our DFT code and VASP agreed within 0.05 eV on a centre and 1 point on a share nine times in ten, but another choice of orbitals often changes a share by 10 to 60% of itself, and typically moves a centre by 0.1 eV, or by 0.3 for an early metal's d and 0.7 for a metal's p."}, "notes": ["Our DFT code projects the states on free atoms' orbitals, made orthogonal by Löwdin's method, and our own script averages over energy, so counts and shares are approximate.", "A shell's centre is the mean energy of the middle 80% of its filled states, over all its element's atoms, and its marks are the means around their 10% and 90% points. Its count includes its share of the bonds, so a formally empty shell has one too.", "Energies are from the valence-band top, and states are counted down to −12 eV, or −17 for Cs 5p, Th 6d and Se 4p. A shell may have gaps between its marks, so its centre is a mean and needn't be a level. Weight in a distant band can pull a mark far out, and the centre too.", "The shares of the highest filled and the lowest empty state are means over any states that are degenerate with them. Those within 0.3 eV can differ, since a flatter band nearby can outweigh that state.", "In reality the 5f states of Th are much changed by spin–orbit coupling and by correlation, which are left out, so their figures are only a rough guide.", "The rest of the states lies in shells that aren't named, such as most elements' outer s, or in no orbital, as between the atoms. Most metals' empty p shells aren't projected on, so their neighbours' counts and shares take in part of that weight.", "The empty d shell of Cs isn't projected on, so the other atoms' shares take in part of that weight.", "The d shell of Th is wide enough to take in part of the neighbours' states, so its weight in the filled states can be too high.", "The f shell of Th is empty in the free atom, so its count is mixed in from other states, and its weight in the filled states depends much on the projection.", "r²SCAN puts the empty f levels of Th too low, so their share of the lowest empty states can be too high.", "These states are calculated without spin–orbit coupling, which would split Cs 5p, Se 4p, Th 5f and Th 6d.", "The remaining notes are on the crystal's structure and ground state.", "The gap in r²SCAN+rVV10 is typically 20 to 30% too narrow, by our tests."], "structure": {"cell": {"a": 7.583, "b": 13.135, "c": 8.669, "beta": 106.68}, "sites": [["Cs", "2a", 0, 0, 0], ["Cs", "4g", 0, 0.3442, 0], ["Na", "2d", 0, 0.5, 0.5], ["Th", "4h", 0, 0.1674, 0.5], ["Se", "4i", 0.2103, 0, 0.6875], ["Se", "8j", 0.2423, 0.3221, 0.6945]], "relaxed_in": "r²SCAN+rVV10", "starting_structure": "a calculated one from the Alexandria database"}, "values": {"filled_shells": {"Cs 5p": {"electrons_per_atom": 6.0, "centre_eV": -7.78, "lower_mark_eV": -8.2, "upper_mark_eV": -7.6}, "Th 6d": {"electrons_per_atom": 2.3, "centre_eV": null, "lower_mark_eV": null, "upper_mark_eV": -0.8}, "Th 5f": {"electrons_per_atom": 0.6, "centre_eV": -0.49, "lower_mark_eV": -3.3, "upper_mark_eV": -0.1}, "Se 4p": {"electrons_per_atom": 4.9, "centre_eV": -0.95, "lower_mark_eV": -2.0, "upper_mark_eV": -0.2}}, "shares_within_0.3_eV_of_the_valence_band_top_percent": {"Se 4p": 88, "Th 5f": 7, "Th 6d": 1, "the rest": 3}, "shares_within_0.3_eV_of_the_conduction_band_bottom_percent": {"Th 6d": 51, "Th 5f": 15, "Se 4p": 7, "the rest": 28}, "shares_of_the_highest_filled_state_percent": {"Se 4p": 90, "Th 5f": 7, "the rest": 3}, "shares_of_the_lowest_empty_state_percent": {"Th 6d": 53, "Th 5f": 8, "Se 4p": 7, "the rest": 32}}, "ground_state": {"method": "r²SCAN+rVV10", "program": "our DFT code", "energy_above_hull_meV_per_atom": 0, "magnetic_order": "none"}, "notes_on_the_results": {"notes": ["Part of Th 6d lies far down, among the s bands, which pull its lower mark down to −10.9 eV, and can pull its centre too, which comes out at −2.45 eV, so neither is given as a value.", "The highest energy at which Cs 5p holds most of the states is −7.51 eV, and the next band begins 5.05 eV above that."]}, "run_times": {"this_property": ["Our DFT code, r²SCAN+rVV10 single point with density of states (12 atoms, 48 k-points, 567-point k-mesh for the density of states): 61 s on 16 vCPUs (Intel Xeon)."]}}